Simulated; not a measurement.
{"material": "monolayer Sb₂Te₃ on TaN(110)", "family": "contacts to monolayer semiconductors", "design": {"channel": "Sb2Te3", "contact": "TaN", "face": "(110)"}, "system": "monolayer Sb₂Te₃ on TaN(110)", "channel": "Sb₂Te₃", "contact": "TaN", "contact_structure": "rock salt", "contact_face": "(110)", "method": "One unstrained sheet on a slab of the contact, relaxed in r²SCAN+rVV10 by our DFT code, with 0.1 eV of Gaussian smearing, from a structure that the learned potential PET-MAD had chosen and relaxed. The free sheet's HSE06 band edges, with spin–orbit shifts from r²SCAN in VASP, are placed by the electrostatic potential at the sheet's innermost atoms. The values are the cells' weighted mean.", "check_against_measurements": {"summary": "Against published spectra of 18 monolayers on clean conductors (such as those of Bruix et al.), hole barriers were 0.20 eV off (root mean square, and 0.64 at worst), and the change from one channel to another 0.13 eV off, while three monolayer transistors' electron barriers (Xing et al. and Liu et al.) were 0.16 to 0.63 eV under the calculated ones. The change from one contact to another is much less sure: in those spectra it was 0.23 eV off, no better than predicting no change (0.20), and in devices, mostly of thicker flakes that were calculated as one sheet, it was 0.34 eV off against 0.42, a gain that rests on one laboratory's series, with only 5 of 14 large calculated changes measured at half their size or more. One more measured contact gave no result, as its relaxation didn't settle. A later comparison, with one spectrum each of MoSSe, WSSe, PtTe₂, phosphorene, arsenene and PbI₂ (such as that of Sakano et al.), was worse: their hole barriers were 0.38 eV off (0.73 for phosphorene), and a change of channel 0.41 eV, against 0.73 for predicting none. Beyond those, only the dichalcogenides of Mo and W, PtSe₂, InSe and GaSe were compared. The other properties, the metallic compounds and most of the other contacts weren't.", "properties": {"electron barrier": {"bar": "missed, with an error of 0.23 eV in a change of contact in spectra, against 0.20 for predicting no change, though it met the bar in devices and, over all the spectra, for a change of channel", "least_change_taken_as_resolved": "0.45 eV"}, "hole barrier": {"bar": "missed, with an error of 0.23 eV in a change of contact in spectra, against 0.20 for predicting no change, though it met the bar in devices and, over all the spectra, for a change of channel", "least_change_taken_as_resolved": "0.45 eV"}}, "failed": {"a barrier's change between two contacts, against spectra": "an error in a change of 0.23 eV, against a bar of 0.40 and 0.20 for predicting no change, though it beat that against devices"}}, "limits": "This is an ideal, clean and static contact to an undoped sheet, unlike a metal that is evaporated straight onto one. The free sheet's edges are moved rigidly, which leaves out the contact's screening of the gap and the mixing of their states. Barriers read from transistors can be far lower. Only pure Fe, Co and Ni have spin, and no charge density wave is looked for, though a contact's free top layer can relax into one. The sheet can shift one thin slab's work function by up to about 0.3 eV.", "caution": "Some of these results are doubtful; see the notes after them.", "definitions": "The electron barrier is the sheet's conduction edge less the Fermi level, and the hole barrier the Fermi level less its valence edge. The spacing is between the two facing planes of atoms. The work of separation parts the two without letting either relax.", "free_sheet": {"structure": "quintuple layer", "lattice_A": [4.263, 4.263], "ionisation_energy_eV": 5.16, "electron_affinity_eV": 4.426}, "values": {"electron_barrier_eV": 0.076, "hole_barrier_eV": 0.658, "work_function_of_slab_underside_eV": 4.36, "vacuum_level_change_on_adding_sheet_eV": 0.174, "rigid_work_of_separation_J_per_m2": 2.5, "spacing_between_outer_planes_A": 2.496}, "cells": [{"contact_thickness": "6 planes", "contact_strains": [0.0202, -0.0282], "area_A2": 94.44, "weight": 0.5, "values": {"electron_barrier_eV": 0.049, "hole_barrier_eV": 0.685, "work_function_of_slab_underside_eV": 4.206, "vacuum_level_change_on_adding_sheet_eV": 0.307, "rigid_work_of_separation_J_per_m2": 2.372, "spacing_between_outer_planes_A": 2.411}, "largest_force_eV_per_A": 0.024, "structure_from_learned_potential": {"cell_A": [[4.263, 0.0, 0.0], [0.0, 22.153, 0.0], [0.0, 0.0, 32.509]], "symbols": ["Sb", "Sb", "Te", "Te", "Te", "Sb", "Sb", "Te", "Te", "Te", "Sb", "Sb", "Te", "Te", "Te", "Sb", "Sb", "Te", "Te", "Te", "Sb", "Sb", "Te", "Te", "Te", "Sb", "Sb", "Te", "Te", "Te", "Ta", "Ta", "Ta", "Ta", "Ta", "Ta", "Ta", "N", "N", "N", "N", "N", "N", "N", "Ta", "Ta", "Ta", "Ta", "Ta", "Ta", "Ta", "N", "N", "N", "N", "N", "N", "N", "Ta", "Ta", "Ta", "Ta", "Ta", "Ta", "Ta", "N", "N", "N", "N", "N", "N", "N", "Ta", "Ta", "Ta", "Ta", "Ta", "Ta", "Ta", "N", "N", "N", "N", "N", "N", "N", "Ta", "Ta", "Ta", "Ta", "Ta", "Ta", "Ta", "N", "N", "N", "N", "N", "N", "N", "Ta", "Ta", "Ta", "Ta", "Ta", "Ta", "Ta", "N", "N", "N", "N", "N", "N", "N"], "positions_A": [[2.766, 0.4, 18.952], [2.902, 2.898, 23.096], [5.062, 1.88, 20.913], [2.706, 0.51, 24.84], [3.515, 3.157, 17.481], [5.278, 4.391, 19.435], [5.202, 6.617, 23.731], [7.562, 5.471, 21.323], [5.128, 4.017, 24.889], [4.19, 7.508, 17.073], [2.003, 7.873, 19.148], [2.488, 10.53, 23.759], [4.287, 9.356, 21.01], [3.152, 7.494, 25.509], [4.215, 10.972, 17.051], [6.299, 10.721, 19.152], [4.603, 14.174, 23.558], [6.721, 12.742, 21.943], [4.58, 11.65, 25.419], [4.318, 14.304, 17.078], [2.222, 14.744, 19.154], [2.395, 17.755, 23.234], [4.463, 16.215, 21.197], [2.433, 15.679, 25.212], [4.213, 17.651, 16.996], [6.313, 17.586, 19.033], [4.759, 21.514, 22.983], [6.98, 20.35, 21.024], [4.572, 19.187, 24.72], [4.734, 21.166, 17.318], [0.052, 0.001, 14.72], [-0.076, 3.157, 14.737], [-0.024, 6.296, 14.632], [-0.018, 9.42, 14.79], [-0.003, 12.652, 14.78], [0.004, 15.848, 14.789], [0.026, 19.027, 14.659], [2.152, 19.022, 14.78], [2.196, 0.016, 14.799], [2.032, 3.159, 14.775], [2.107, 6.303, 14.754], [2.112, 9.457, 14.826], [2.125, 12.66, 14.812], [2.138, 15.844, 14.815], [2.149, 20.595, 13.412], [2.127, 1.574, 13.417], [2.115, 4.729, 13.4], [2.133, 7.913, 13.408], [2.131, 11.053, 13.462], [2.132, 14.252, 13.449], [2.136, 17.42, 13.428], [4.264, 17.416, 13.156], [4.278, 20.629, 13.143], [4.259, 1.606, 13.164], [4.252, 4.693, 13.142], [4.266, 7.89, 13.145], [4.263, 11.058, 13.189], [4.262, 14.25, 13.169], [4.263, 18.988, 11.557], [4.263, 0.0, 11.557], [4.263, 3.165, 11.557], [4.263, 6.329, 11.557], [4.263, 9.494, 11.557], [4.263, 12.659, 11.557], [4.263, 15.823, 11.557], [2.132, 15.823, 11.826], [2.132, 18.988, 11.826], [2.132, 0.0, 11.826], [2.132, 3.165, 11.826], [2.132, 6.329, 11.826], [2.132, 9.494, 11.826], [2.132, 12.659, 11.826], [2.132, 17.406, 10.277], [2.132, 20.57, 10.277], [2.132, 1.582, 10.277], [2.132, 4.747, 10.277], [2.132, 7.912, 10.277], [2.132, 11.076, 10.277], [2.132, 14.241, 10.277], [4.263, 14.241, 10.005], [4.263, 17.406, 10.005], [4.263, 20.57, 10.005], [4.263, 1.582, 10.005], [4.263, 4.747, 10.005], [4.263, 7.912, 10.005], [4.263, 11.076, 10.005], [4.263, 15.823, 8.403], [4.263, 18.988, 8.403], [4.263, 0.0, 8.403], [4.263, 3.165, 8.403], [4.263, 6.329, 8.403], [4.263, 9.494, 8.403], [4.263, 12.659, 8.403], [2.132, 12.659, 8.679], [2.132, 15.823, 8.679], [2.132, 18.988, 8.679], [2.132, 0.0, 8.679], [2.132, 3.165, 8.679], [2.132, 6.329, 8.679], [2.132, 9.494, 8.679], [2.132, 14.241, 7.192], [2.132, 17.406, 7.192], [2.132, 20.57, 7.192], [2.132, 1.582, 7.192], [2.132, 4.747, 7.192], [2.132, 7.912, 7.192], [2.132, 11.076, 7.192], [4.263, 11.076, 7.0], [4.263, 14.241, 7.0], [4.263, 17.406, 7.0], [4.263, 20.57, 7.0], [4.263, 1.582, 7.0], [4.263, 4.747, 7.0], [4.263, 7.912, 7.0]]}, "structure_after_dft": {"cell_A": [[4.263, 0.0, 0.0], [0.0, 22.153, 0.0], [0.0, 0.0, 32.509]], "symbols": ["Sb", "Sb", "Te", "Te", "Te", "Sb", "Sb", "Te", "Te", "Te", "Sb", "Sb", "Te", "Te", "Te", "Sb", "Sb", "Te", "Te", "Te", "Sb", "Sb", "Te", "Te", "Te", "Sb", "Sb", "Te", "Te", "Te", "Ta", "Ta", "Ta", "Ta", "Ta", "Ta", "Ta", "N", "N", "N", "N", "N", "N", "N", "Ta", "Ta", "Ta", "Ta", "Ta", "Ta", "Ta", "N", "N", "N", "N", "N", "N", "N", "Ta", "Ta", "Ta", "Ta", "Ta", "Ta", "Ta", "N", "N", "N", "N", "N", "N", "N", "Ta", "Ta", "Ta", "Ta", "Ta", "Ta", "Ta", "N", "N", "N", "N", "N", "N", "N", "Ta", "Ta", "Ta", "Ta", "Ta", "Ta", "Ta", "N", "N", "N", "N", "N", "N", "N", "Ta", "Ta", "Ta", "Ta", "Ta", "Ta", "Ta", "N", "N", "N", "N", "N", "N", "N"], "positions_A": [[2.876, 0.48, 18.9], [3.048, 3.0, 23.077], [5.236, 1.959, 20.938], [2.78, 0.545, 24.688], [3.499, 3.234, 17.471], [5.305, 4.431, 19.441], [5.336, 6.699, 23.626], [7.608, 5.574, 21.332], [5.31, 4.141, 24.872], [4.232, 7.403, 17.171], [2.079, 7.998, 19.198], [2.459, 10.501, 23.616], [4.284, 9.408, 21.085], [3.284, 7.66, 25.355], [4.048, 10.921, 17.046], [6.06, 10.864, 19.098], [4.57, 14.156, 23.524], [6.72, 12.774, 21.906], [4.516, 11.648, 25.291], [4.315, 14.308, 17.11], [2.177, 14.736, 19.111], [2.416, 17.773, 23.127], [4.459, 16.239, 21.158], [2.446, 15.732, 25.118], [4.247, 17.71, 17.025], [6.375, 17.596, 19.028], [4.805, 21.523, 22.864], [7.074, 20.389, 20.913], [4.604, 19.215, 24.609], [4.884, 21.25, 17.33], [0.084, -0.011, 14.733], [-0.073, 3.165, 14.743], [-0.037, 6.311, 14.661], [-0.024, 9.474, 14.729], [0.004, 12.66, 14.798], [0.022, 15.825, 14.785], [0.052, 18.997, 14.644], [2.187, 18.981, 14.793], [2.233, -0.011, 14.828], [2.037, 3.157, 14.834], [2.092, 6.342, 14.796], [2.098, 9.489, 14.84], [2.133, 12.66, 14.885], [2.157, 15.822, 14.862], [2.141, 20.563, 13.49], [2.126, 1.572, 13.526], [2.126, 4.74, 13.523], [2.125, 7.945, 13.476], [2.128, 11.099, 13.495], [2.129, 14.228, 13.496], [2.131, 17.368, 13.476], [4.255, 17.395, 13.176], [4.26, 20.618, 13.172], [4.256, 1.596, 13.175], [4.266, 4.708, 13.161], [4.26, 7.892, 13.184], [4.259, 11.084, 13.198], [4.258, 14.24, 13.177], [4.263, 18.988, 11.573], [4.263, 0.0, 11.573], [4.263, 3.165, 11.573], [4.263, 6.329, 11.573], [4.263, 9.494, 11.573], [4.263, 12.659, 11.573], [4.263, 15.823, 11.573], [2.132, 15.823, 11.833], [2.132, 18.988, 11.833], [2.132, 0.0, 11.833], [2.132, 3.165, 11.833], [2.132, 6.329, 11.833], [2.132, 9.494, 11.833], [2.132, 12.659, 11.833], [2.132, 17.406, 10.284], [2.132, 20.57, 10.284], [2.132, 1.582, 10.284], [2.132, 4.747, 10.284], [2.132, 7.912, 10.284], [2.132, 11.076, 10.284], [2.132, 14.241, 10.284], [4.263, 14.241, 10.023], [4.263, 17.406, 10.023], [4.263, 20.57, 10.023], [4.263, 1.582, 10.023], [4.263, 4.747, 10.023], [4.263, 7.912, 10.023], [4.263, 11.076, 10.023], [4.263, 15.823, 8.368], [4.263, 18.988, 8.368], [4.263, 0.0, 8.368], [4.263, 3.165, 8.368], [4.263, 6.329, 8.368], [4.263, 9.494, 8.368], [4.263, 12.659, 8.368], [2.132, 12.659, 8.687], [2.132, 15.823, 8.687], [2.132, 18.988, 8.687], [2.132, 0.0, 8.687], [2.132, 3.165, 8.687], [2.132, 6.329, 8.687], [2.132, 9.494, 8.687], [2.132, 14.241, 7.247], [2.132, 17.406, 7.247], [2.132, 20.57, 7.247], [2.132, 1.582, 7.247], [2.132, 4.747, 7.247], [2.132, 7.912, 7.247], [2.132, 11.076, 7.247], [4.263, 11.076, 6.969], [4.263, 14.241, 6.969], [4.263, 17.406, 6.969], [4.263, 20.57, 6.969], [4.263, 1.582, 6.969], [4.263, 4.747, 6.969], [4.263, 7.912, 6.969]]}}, {"contact_thickness": "7 planes", "contact_strains": [0.0202, -0.0282], "area_A2": 94.44, "weight": 0.5, "values": {"electron_barrier_eV": 0.103, "hole_barrier_eV": 0.631, "work_function_of_slab_underside_eV": 4.515, "vacuum_level_change_on_adding_sheet_eV": 0.041, "rigid_work_of_separation_J_per_m2": 2.627, "spacing_between_outer_planes_A": 2.581}, "largest_force_eV_per_A": 0.02, "structure_from_learned_potential": {"cell_A": [[4.263, 0.0, 0.0], [0.0, 22.153, 0.0], [0.0, 0.0, 34.539]], "symbols": ["Sb", "Sb", "Te", "Te", "Te", "Sb", "Sb", "Te", "Te", "Te", "Sb", "Sb", "Te", "Te", "Te", "Sb", "Sb", "Te", "Te", "Te", "Sb", "Sb", "Te", "Te", "Te", "Sb", "Sb", "Te", "Te", "Te", "Ta", "Ta", "Ta", "Ta", "Ta", "Ta", "Ta", "N", "N", "N", "N", "N", "N", "N", "Ta", "Ta", "Ta", "Ta", "Ta", "Ta", "Ta", "N", "N", "N", "N", "N", "N", "N", "Ta", "Ta", "Ta", "Ta", "Ta", "Ta", "Ta", "N", "N", "N", "N", "N", "N", "N", "Ta", "Ta", "Ta", "Ta", "Ta", "Ta", "Ta", "N", "N", "N", "N", "N", "N", "N", "Ta", "Ta", "Ta", "Ta", "Ta", "Ta", "Ta", "N", "N", "N", "N", "N", "N", "N", "Ta", "Ta", "Ta", "Ta", "Ta", "Ta", "Ta", "N", "N", "N", "N", "N", "N", "N", "Ta", "Ta", "Ta", "Ta", "Ta", "Ta", "Ta", "N", "N", "N", "N", "N", "N", "N"], "positions_A": [[1.994, -1.594, 20.64], [0.427, 2.847, 24.24], [2.663, 1.489, 22.413], [-0.19, 0.31, 26.347], [0.133, 2.113, 18.821], [2.272, 3.501, 20.509], [2.568, 6.456, 24.542], [4.791, 5.186, 22.533], [2.683, 4.091, 26.074], [4.295, 7.593, 18.597], [2.202, 7.845, 20.624], [1.151, 10.176, 25.713], [4.201, 9.187, 22.478], [0.653, 7.473, 26.484], [-0.085, 11.214, 18.658], [1.986, 10.692, 20.764], [1.964, 13.994, 25.682], [3.954, 12.816, 23.734], [3.333, 11.014, 27.46], [1.881, 14.045, 20.091], [-0.249, 14.924, 21.846], [-0.26, 17.56, 25.875], [1.865, 16.304, 24.052], [-0.288, 15.297, 27.532], [-0.096, 17.181, 18.637], [1.99, 17.744, 20.683], [1.926, 20.8, 25.35], [4.166, 19.364, 22.52], [1.875, 19.012, 27.539], [4.16, 20.699, 18.574], [-0.007, 0.03, 16.283], [0.016, 3.174, 16.28], [-0.01, 6.306, 16.212], [-0.011, 9.472, 16.398], [0.0, 12.658, 16.276], [-0.012, 15.798, 16.249], [-0.036, 18.96, 16.382], [2.093, 18.983, 16.403], [2.12, 0.029, 16.372], [2.15, 3.182, 16.347], [2.126, 6.318, 16.321], [2.121, 9.479, 16.431], [2.128, 12.659, 16.376], [2.115, 15.813, 16.35], [2.124, 20.57, 15.009], [2.134, 1.588, 14.971], [2.135, 4.739, 14.949], [2.135, 7.944, 14.98], [2.132, 11.046, 15.009], [2.133, 14.227, 14.977], [2.128, 17.423, 14.983], [4.262, 17.388, 14.728], [4.255, 20.581, 14.755], [4.264, 1.629, 14.711], [4.266, 4.727, 14.671], [4.268, 7.907, 14.722], [4.263, 11.081, 14.755], [4.265, 14.233, 14.68], [4.263, 18.988, 13.116], [4.263, 0.0, 13.116], [4.263, 3.165, 13.116], [4.263, 6.329, 13.116], [4.263, 9.494, 13.116], [4.263, 12.659, 13.116], [4.263, 15.823, 13.116], [2.132, 15.823, 13.419], [2.132, 18.988, 13.419], [2.132, 0.0, 13.419], [2.132, 3.165, 13.419], [2.132, 6.329, 13.419], [2.132, 9.494, 13.419], [2.132, 12.659, 13.419], [2.132, 17.406, 11.877], [2.132, 20.57, 11.877], [2.132, 1.582, 11.877], [2.132, 4.747, 11.877], [2.132, 7.912, 11.877], [2.132, 11.076, 11.877], [2.132, 14.241, 11.877], [4.263, 14.241, 11.535], [4.263, 17.406, 11.535], [4.263, 20.57, 11.535], [4.263, 1.582, 11.535], [4.263, 4.747, 11.535], [4.263, 7.912, 11.535], [4.263, 11.076, 11.535], [4.263, 15.823, 10.038], [4.263, 18.988, 10.038], [4.263, 0.0, 10.038], [4.263, 3.165, 10.038], [4.263, 6.329, 10.038], [4.263, 9.494, 10.038], [4.263, 12.659, 10.038], [2.132, 12.659, 10.169], [2.132, 15.823, 10.169], [2.132, 18.988, 10.169], [2.132, 0.0, 10.169], [2.132, 3.165, 10.169], [2.132, 6.329, 10.169], [2.132, 9.494, 10.169], [2.132, 14.241, 8.422], [2.132, 17.406, 8.422], [2.132, 20.57, 8.422], [2.132, 1.582, 8.422], [2.132, 4.747, 8.422], [2.132, 7.912, 8.422], [2.132, 11.076, 8.422], [4.263, 11.076, 8.584], [4.263, 14.241, 8.584], [4.263, 17.406, 8.584], [4.263, 20.57, 8.584], [4.263, 1.582, 8.584], [4.263, 4.747, 8.584], [4.263, 7.912, 8.584], [4.263, 12.659, 7.175], [4.263, 15.823, 7.175], [4.263, 18.988, 7.175], [4.263, 0.0, 7.175], [4.263, 3.165, 7.175], [4.263, 6.329, 7.175], [4.263, 9.494, 7.175], [2.132, 9.494, 7.0], [2.132, 12.659, 7.0], [2.132, 15.823, 7.0], [2.132, 18.988, 7.0], [2.132, 0.0, 7.0], [2.132, 3.165, 7.0], [2.132, 6.329, 7.0]]}, "structure_after_dft": {"cell_A": [[4.263, 0.0, 0.0], [0.0, 22.153, 0.0], [0.0, 0.0, 34.539]], "symbols": ["Sb", "Sb", "Te", "Te", "Te", "Sb", "Sb", "Te", "Te", "Te", "Sb", "Sb", "Te", "Te", "Te", "Sb", "Sb", "Te", "Te", "Te", "Sb", "Sb", "Te", "Te", "Te", "Sb", "Sb", "Te", "Te", "Te", "Ta", "Ta", "Ta", "Ta", "Ta", "Ta", "Ta", "N", "N", "N", "N", "N", "N", "N", "Ta", "Ta", "Ta", "Ta", "Ta", "Ta", "Ta", "N", "N", "N", "N", "N", "N", "N", "Ta", "Ta", "Ta", "Ta", "Ta", "Ta", "Ta", "N", "N", "N", "N", "N", "N", "N", "Ta", "Ta", "Ta", "Ta", "Ta", "Ta", "Ta", "N", "N", "N", "N", "N", "N", "N", "Ta", "Ta", "Ta", "Ta", "Ta", "Ta", "Ta", "N", "N", "N", "N", "N", "N", "N", "Ta", "Ta", "Ta", "Ta", "Ta", "Ta", "Ta", "N", "N", "N", "N", "N", "N", "N", "Ta", "Ta", "Ta", "Ta", "Ta", "Ta", "Ta", "N", "N", "N", "N", "N", "N", "N"], "positions_A": [[2.008, -1.626, 20.733], [0.315, 2.82, 24.15], [2.582, 1.541, 22.306], [-0.054, 0.448, 26.232], [0.278, 2.334, 18.899], [2.458, 3.704, 20.514], [2.52, 6.406, 24.468], [4.689, 5.214, 22.463], [2.569, 4.041, 25.981], [4.277, 7.57, 18.641], [2.175, 7.857, 20.674], [1.089, 10.056, 25.588], [4.191, 9.197, 22.553], [0.574, 7.392, 26.43], [-0.031, 11.226, 18.695], [2.099, 10.731, 20.768], [2.159, 14.021, 25.73], [4.13, 12.829, 23.775], [3.292, 10.971, 27.306], [2.033, 14.044, 20.117], [-0.106, 14.914, 21.878], [-0.102, 17.632, 25.702], [2.032, 16.255, 24.0], [-0.107, 15.429, 27.472], [-0.05, 17.195, 18.659], [2.067, 17.694, 20.657], [2.065, 21.06, 25.011], [4.198, 19.397, 22.703], [2.034, 19.248, 27.183], [4.179, 20.76, 18.648], [0.016, -0.024, 16.294], [0.05, 3.153, 16.292], [0.002, 6.332, 16.231], [-0.008, 9.483, 16.421], [-0.01, 12.602, 16.286], [-0.009, 15.858, 16.253], [-0.011, 19.005, 16.418], [2.119, 18.989, 16.458], [2.144, 0.003, 16.406], [2.186, 3.146, 16.386], [2.135, 6.338, 16.357], [2.123, 9.477, 16.464], [2.12, 12.628, 16.411], [2.122, 15.85, 16.389], [2.132, 20.549, 15.065], [2.14, 1.554, 15.042], [2.137, 4.738, 15.079], [2.132, 7.948, 15.044], [2.13, 11.032, 15.062], [2.131, 14.23, 15.13], [2.128, 17.447, 15.036], [4.261, 17.415, 14.744], [4.263, 20.572, 14.74], [4.267, 1.601, 14.722], [4.265, 4.727, 14.685], [4.264, 7.923, 14.742], [4.263, 11.067, 14.751], [4.263, 14.233, 14.712], [4.263, 18.988, 13.103], [4.263, 0.0, 13.103], [4.263, 3.165, 13.103], [4.263, 6.329, 13.103], [4.263, 9.494, 13.103], [4.263, 12.659, 13.103], [4.263, 15.823, 13.103], [2.132, 15.823, 13.421], [2.132, 18.988, 13.421], [2.132, 0.0, 13.421], [2.132, 3.165, 13.421], [2.132, 6.329, 13.421], [2.132, 9.494, 13.421], [2.132, 12.659, 13.421], [2.132, 17.406, 11.844], [2.132, 20.57, 11.844], [2.132, 1.582, 11.844], [2.132, 4.747, 11.844], [2.132, 7.912, 11.844], [2.132, 11.076, 11.844], [2.132, 14.241, 11.844], [4.263, 14.241, 11.521], [4.263, 17.406, 11.521], [4.263, 20.57, 11.521], [4.263, 1.582, 11.521], [4.263, 4.747, 11.521], [4.263, 7.912, 11.521], [4.263, 11.076, 11.521], [4.263, 15.823, 9.988], [4.263, 18.988, 9.988], [4.263, 0.0, 9.988], [4.263, 3.165, 9.988], [4.263, 6.329, 9.988], [4.263, 9.494, 9.988], [4.263, 12.659, 9.988], [2.132, 12.659, 10.208], [2.132, 15.823, 10.208], [2.132, 18.988, 10.208], [2.132, 0.0, 10.208], [2.132, 3.165, 10.208], [2.132, 6.329, 10.208], [2.132, 9.494, 10.208], [2.132, 14.241, 8.536], [2.132, 17.406, 8.536], [2.132, 20.57, 8.536], [2.132, 1.582, 8.536], [2.132, 4.747, 8.536], [2.132, 7.912, 8.536], [2.132, 11.076, 8.536], [4.263, 11.076, 8.476], [4.263, 14.241, 8.476], [4.263, 17.406, 8.476], [4.263, 20.57, 8.476], [4.263, 1.582, 8.476], [4.263, 4.747, 8.476], [4.263, 7.912, 8.476], [4.263, 12.659, 7.154], [4.263, 15.823, 7.154], [4.263, 18.988, 7.154], [4.263, 0.0, 7.154], [4.263, 3.165, 7.154], [4.263, 6.329, 7.154], [4.263, 9.494, 7.154], [2.132, 9.494, 7.046], [2.132, 12.659, 7.046], [2.132, 15.823, 7.046], [2.132, 18.988, 7.046], [2.132, 0.0, 7.046], [2.132, 3.165, 7.046], [2.132, 6.329, 7.046]]}}], "notes_on_the_results": {"notes": ["in the second cell, the atoms of the sheet's lowest plane lie from 2.28 to 3.76 Å over the contact's top plane, and the barriers are means over places that differ by up to 0.23 eV", "a bond in the sheet has changed by over 10%, so the barriers only say where the free sheet's edges would lie"]}, "run_times": ["starting structure from the learned potential PET-MAD, 2 runs (114 to 128 atoms): 116 to 194 s each on 16 vCPUs (AMD EPYC).", "r²SCAN+rVV10 relaxation in our DFT code, 2 runs (114 to 128 atoms): 1,038 to 2,670 s each on 60 vCPUs (AMD EPYC, Intel Xeon).", "r²SCAN+rVV10 single point in our DFT code, 2 runs (114 to 128 atoms): 241 to 445 s each on 60 vCPUs (AMD EPYC, Intel Xeon).", "r²SCAN+rVV10 single points on the whole and its two parts in our DFT code, 2 runs (114 to 128 atoms): 200 to 277 s each on 60 vCPUs (AMD EPYC)."]}